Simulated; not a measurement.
{"formula": "Ga2AlSb3", "space_group": "I-4m2", "property": "point defect", "of": {"defect": "Mg on Al's site"}, "method": {"name": "DD-RSH-CAM supercell at one k-point, with the atoms held where r²SCAN+rVV10 left them after a search in PBEsol, and corrected for its size", "program": "VASP 6.6.1, with our DFT code for the band gap and the permittivities, and pydefect 0.10.1 for the correction", "known_error": "Four deep acceptors' levels were 0.4 to 1.2 eV deeper than measured."}, "notes": ["Charges from +1 to −1 were calculated, in a supercell of 54 atoms whose images lie 13.0 Å apart. There, at one mean-value k-point, away from Γ, VASP relaxed eight defect structures with PBEsol, and then, with r²SCAN+rVV10, the best at each charge that the defect held. A relaxation stops, often at its first step in the second functional, once it is predicted to gain under 4 meV more in the first or 8 meV in the second, and that gain is counted. One that runs out of steps may have up to 50 meV left. The size correction (after Kumagai and Oba) uses a static permittivity of 14.3 to 14.4 by axis.", "Only the nearest neighbours are listed, so longer bonds may be left out.", "A shallow level's depth isn't the hybrid's own, since the model takes its mass and permittivity from the study in r²SCAN.", "The remaining notes are on the crystal's structure and ground state.", "Without spin–orbit coupling, a narrow gap in r²SCAN+rVV10 of a compound of Sb, Te, Hg or Tl can be too wide as well as too narrow.", "With spin–orbit coupling a gap in r²SCAN+rVV10 is usually too narrow, so it needn't be nearer the real one than the gap without."], "caution": "Some of these results are doubtful; see the notes after them.", "values": {"host_band_gap_eV": 1.28, "stable_charges": [0, -1], "transition_levels": [{"charges": "0/-1", "above_valence_band_eV": 0.02, "below_conduction_band_eV": 1.26, "kind": "shallow acceptor"}]}, "structure": {"cell": {"a": 4.329, "c": 18.37}, "sites": [["Ga", "4e", 0, 0, 0.3328], ["Al", "2a", 0, 0, 0], ["Sb", "2c", 0, 0.5, 0.25], ["Sb", "4f", 0, 0.5, 0.584]], "relaxed_in": "r²SCAN+rVV10", "starting_structure": "a guess, made by putting other elements into another crystal's structure, and relaxing or resizing it with learned potentials"}, "ground_state": {"method": "r²SCAN+rVV10", "program": "our DFT code", "energy_above_hull_meV_per_atom": 3, "magnetic_order": "none"}, "notes_on_the_results": {"notes": ["VASP then ran DD-RSH-CAM on two of the defect's structures and on the perfect cell, with the atoms held. Those are the states that were stable in r²SCAN or might become so, and the hybrid hasn't tested any other charge. The valence-band top is the perfect cell's highest level, moved by r²SCAN's step from its k-point to the true top, and the gap of 1.3 eV is DD-RSH-CAM's by our DFT code. These values leave out spin–orbit coupling, which narrows the ground state's gap by 0.21 eV. DD-RSH-CAM's share of exact exchange falls from 100% at short range to 8% at long range, which is the inverse of the crystal's electronic permittivity, and is half way between at 0.4 Å.", "As the Fermi level rises through the gap, the defect's charge goes from 0 to −1. (0/−1) is shallow: no deeper state of its hole was found, and a hydrogen-like model with a calculated band mass of 0.27 free-electron masses binds it by roughly 0.018 eV. No positive state was found to be stable in the gap.", "Counting from the valence-band top, the study from r²SCAN+rVV10's energies, in HSE06's gap of 1.2 eV, has (0/−1) shallow, about 0.018 eV from the valence-band top by a hydrogen-like model.", "At a charge of −1, it has 4 Sb at 2.71 Å, where Al had 4 Sb at 2.66 Å.", "In DD-RSH-CAM some of the charge is in a band at a charge of 0, so that state is left out.", "These further numbers aren't settled. A state at a charge of 0 isn't counted, since some of the charge is in a band. If it is counted, then by DD-RSH-CAM's own states, at 0 and −1, (0/−1) lies 0.21 eV above the valence-band top. The energy of so spread a hole depends on the cell. At its one k-point, the perfect crystal's highest filled level lies 0.13 eV below the valence-band top, and the hole gains up to 0.12 eV by exchange with itself."]}, "run_times": {"this_property": ["Our DFT code, r²SCAN DFPT permittivity and Born charges with their ground state (6 atoms, 147 k-points, 1,176-point k-mesh for the density and further k-points of its own for the field's response): 60 s on 16 vCPUs (AMD EPYC).", "Our DFT code, RPA@r²SCAN dielectric matrix at one q-point with its ground state (6 atoms, 9 k-points, 718 empty bands, 150 eV screening cutoff): 21 s on 16 vCPUs (AMD EPYC).", "Our DFT code, DD-RSH-CAM single point (6 atoms, 147 k-points): 75 s on 16 vCPUs (AMD EPYC).", "Our DFT code, DD-RSH-CAM's screened stand-in single point with band energies (6 atoms, 147 k-points, bands at 3 k-points): 96 s on 16 vCPUs (AMD EPYC).", "Our DFT code, r²SCAN single point, 2 runs (6 atoms): 6 s (64 k-points) and 9 s (243 k-points) on 4 vCPUs (AMD EPYC).", "Our DFT code, r²SCAN single point with band energies, 3 runs (6 atoms, 147 k-points): from 7 s (bands at 4 k-points) to 14 s (bands at 92 k-points) on 4 vCPUs (AMD EPYC), summing to 29 s.", "Our DFT code, HSE06 single point with band energies (6 atoms, 147 k-points, bands at 3 k-points): 72 s on 16 vCPUs (AMD EPYC).", "Our DFT code, r²SCAN DFPT Γ-point phonons, permittivity and Born charges with their ground state (6 atoms, 147 k-points, 1,176-point k-mesh for the density and further k-points of its own for the field's response): 53 s on 16 vCPUs (AMD EPYC).", "pydefect, finite-size charge corrections, 8 runs: 2 s each on 4 vCPUs, summing to 16 s.", "Its runs, timed or not, include those on the perfect crystal, and the semilocal search for the defect's structures."]}}